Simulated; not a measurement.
{"formula": "K4PbNp3O12", "space_group": "Im-3m", "property": "orbital make-up of the electronic states", "method": {"name": "r²SCAN+U (U = 1 eV on Np), with Löwdin's projections of the states", "program": "dft", "known_error": "We haven't tested it with a U on an f shell, and without a U another choice of orbitals often changes a share by 10 to 60% of itself, and typically moves a centre by 0.1 eV, or by 0.3 for an early metal's d and 0.7 for a metal's p."}, "notes": ["The DFT code projects the states on free atoms' orbitals, made orthogonal by Löwdin's method, and our own script averages over energy, so counts and shares are approximate.", "A shell's centre is the mean energy of the middle 80% of its filled states, over all its element's atoms, and its marks are the means around their 10% and 90% points. Its count includes its share of the bonds, so a formally empty shell has one too.", "What a shell has below the lowest energy that is counted, as in the 2s bands of N, O and F, is left out, so its count can be short.", "Energies are from the valence-band top, and states are counted down to −12 eV, or −17 for K 3p and Pb 6s. A shell may have gaps between its marks, so its centre is a mean and needn't be a level. Weight in a distant band can pull a mark far out, and the centre too.", "The U lowers the filled states of the shell that it acts on and raises the empty ones, so these figures depend on its size.", "In reality the 5f states of Np are much changed by spin–orbit coupling and by correlation, which are left out, so their figures are only a rough guide.", "The shares of the highest filled and the lowest empty state are means over any states that are degenerate with them. Those within 0.3 eV can differ, since a flatter band nearby can outweigh that state.", "The rest of the states lies in shells that aren't named, such as most elements' outer s, or in no orbital, as between the atoms. Most metals' empty p shells aren't projected on, so their neighbours' counts and shares take in part of that weight.", "The d shell of Np is wide enough to take in part of the neighbours' states, so its weight in the filled states can be too high.", "These states are calculated without spin–orbit coupling, which would split Pb 6p.", "The remaining notes are on the crystal's structure and ground state.", "The ground state's moments on neptunium are the spins alone, without the orbital moments that spin–orbit coupling brings. The real moments on neptunium, and their order, may be quite different, or they may vanish.", "With spin–orbit coupling a gap in r²SCAN+U is usually too narrow, so it needn't be nearer the real one than the gap without.", "r²SCAN+U can choose the wrong magnetic order, or give one to a crystal that really has none."], "caution": "The crystal's structure or ground state is in some doubt; see the notes after the results.", "values": {"filled_shells": {"K 3p": {"electrons_per_atom": 6.0, "centre_eV": -12.49, "lower_mark_eV": -12.5, "upper_mark_eV": -12.4}, "Pb 6s": {"electrons_per_atom": 1.8, "centre_eV": -5.35, "lower_mark_eV": -8.4, "upper_mark_eV": -0.3}, "Pb 6p": {"electrons_per_atom": 0.8, "centre_eV": -3.82, "lower_mark_eV": -4.8, "upper_mark_eV": -1.9}, "Np 6d": {"electrons_per_atom": 1.7, "centre_eV": -3.51, "lower_mark_eV": -4.3, "upper_mark_eV": -2.3}, "Np 5f": {"electrons_per_atom": 3.6, "centre_eV": -1.82, "lower_mark_eV": -3.2, "upper_mark_eV": -0.6}, "O 2p": {"electrons_per_atom": 4.6, "centre_eV": -2.51, "lower_mark_eV": -4.0, "upper_mark_eV": -0.9}}, "shares_within_0.3_eV_of_the_valence_band_top_percent": {"O 2p": 38, "Np 5f": 32, "Pb 6s": 19, "Np 6d": 2, "the rest": 9}, "shares_within_0.3_eV_of_the_conduction_band_bottom_percent": {"Np 5f": 91, "O 2p": 6, "Np 6d": 1, "the rest": 2}, "shares_of_the_highest_filled_state_percent": {"Np 5f": 44, "O 2p": 29, "Pb 6s": 16, "Np 6d": 3, "the rest": 7}, "shares_of_the_lowest_empty_state_percent": {"Np 5f": 96, "O 2p": 2, "the rest": 2}}, "structure": {"cell": {"a": 8.655}, "sites": [["K", "8c", 0.25, 0.25, 0.25], ["Pb", "2a", 0, 0, 0], ["Np", "6b", 0, 0.5, 0.5], ["O", "12d", 0.25, 0, 0.5], ["O", "12e", 0.2795, 0, 0]], "relaxed_in": "r²SCAN+U (U = 1 eV on Np)", "starting_structure": "a calculated one from the Alexandria database"}, "ground_state": {"method": "r²SCAN+U", "program": "dft", "energy_above_hull_meV_per_atom": 1, "magnetic_order": "antiferromagnetic"}, "notes_on_the_results": {"notes": ["The highest energy at which K 3p holds most of the states is −12.40 eV, and the next band begins 4.60 eV above that.", "The remaining notes are on the crystal's structure and ground state.", "The electrons with a U may settle in several states, and this is the lowest that a search found in this cell.", "The ground state's band edges weren't searched for again with spin–orbit coupling, so its gap with that may be too wide."]}, "run_times": {"this_property": ["r²SCAN+U single point with density of states (40 atoms, 3×3×3 k-mesh, 7×7×7 k-mesh for the density of states, spin-polarised): 95 s on 16 vCPUs (Intel Xeon)."]}}